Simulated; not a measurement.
{"material": "amorphous Si₃₀Ge₂₀Se₃₁Te₁₉", "nominal_atomic_percent": {"Ge": 20.0, "Se": 31.0, "Si": 30.0, "Te": 19.0}, "how_its_cells_were_made": "A learned potential (a NEP) cooled 6 melts of about 100 atoms (starting temperature 1200 K) at 0.7 K/ps, under 0.3 GPa, and another, PET-MAD, annealed them. VASP, in r²SCAN+rVV10 without spin, then relaxed each glass's atoms and volume at 0 K. The melts were cooled under a load, which was chosen to bring six trial glasses near their measured densities. So fast a quench leaves more disorder than a real glass has, and the composition may really crystallise or unmix.", "cell": "Number 5 of 6. One cell's values scatter about the glass's.", "atoms_in_the_cell": {"Ge": 20, "Se": 31, "Si": 30, "Te": 19}, "structure": {"method": "A learned potential's quench, last relaxed in r²SCAN+rVV10 by our DFT code.", "cubic_cell_side_angstrom": 14.196, "positions_angstrom": {"Ge": [[13.1, 13.95, 10.99], [3.71, 9.8, 12.29], [0.82, 4.93, 6.01], [10.85, 5.09, 4.54], [6.67, 9.57, 3.34], [1.03, 13.28, 12.09], [5.44, 11.77, 2.25], [13.56, 10.11, 10.57], [8.6, 0.16, 1.9], [2.84, 10.48, 8.04], [13.65, 4.06, 9.68], [4.95, 13.73, 13.11], [5.67, 6.37, 11.78], [13.18, 7.49, 10.39], [3.35, 13.83, 11.2], [1.48, 4.78, 8.34], [7.18, 2.42, 10.93], [10.16, 2.65, 4.21], [7.15, 13.05, 12.08], [4.35, 12.25, 9.46]], "Se": [[10.18, 11.09, 11.4], [2.14, 6.96, 0.77], [11.87, 1.38, 1.61], [6.02, 13.96, 8.79], [11.48, 11.21, 1.95], [1.09, 0.58, 14.04], [2.65, 13.75, 6.66], [0.76, 10.0, 2.58], [14.14, 13.57, 3.28], [12.13, 3.64, 7.62], [7.94, 7.85, 1.71], [4.28, 8.76, 3.12], [13.98, 4.17, 14.13], [5.14, 5.23, 2.03], [11.86, 2.28, 12.07], [1.65, 10.85, 10.18], [10.06, 7.31, 7.62], [4.67, 2.45, 4.88], [7.56, 7.07, 10.5], [8.4, 1.55, 13.1], [3.32, 12.08, 3.49], [10.03, 8.88, 4.27], [9.15, 13.19, 4.11], [12.79, 10.98, 5.44], [1.22, 7.2, 11.35], [9.83, 0.41, 9.76], [1.06, 2.71, 2.92], [9.12, 3.76, 10.0], [9.05, 11.4, 7.91], [12.28, 7.53, 1.43], [3.91, 8.22, 8.6]], "Si": [[12.67, 5.32, 6.06], [12.22, 8.81, 4.9], [10.33, 12.39, 9.5], [10.48, 12.7, 13.02], [7.84, 0.15, 5.55], [7.32, 12.84, 7.29], [3.16, 3.01, 8.28], [13.7, 8.18, 3.11], [4.28, 7.26, 1.47], [11.83, 5.49, 2.41], [7.2, 6.03, 2.73], [13.54, 14.1, 1.1], [12.4, 12.27, 0.16], [10.19, 0.68, 12.06], [1.1, 6.47, 2.8], [6.18, 14.13, 2.27], [2.71, 1.79, 10.27], [8.59, 5.29, 11.54], [2.91, 1.81, 6.23], [4.32, 12.97, 5.26], [12.22, 7.45, 6.82], [2.46, 6.69, 9.48], [5.75, 0.45, 4.52], [11.98, 2.99, 0.03], [9.52, 6.93, 5.38], [4.01, 5.27, 10.46], [0.93, 2.71, 5.21], [13.34, 11.44, 3.29], [10.45, 4.6, 0.75], [14.02, 4.56, 2.22]], "Te": [[5.39, 4.18, 8.62], [2.91, 3.59, 12.04], [5.78, 11.1, 6.23], [2.58, 6.38, 4.83], [5.56, 8.23, 13.64], [0.07, 10.97, 13.18], [4.74, 1.37, 0.75], [8.6, 2.42, 6.36], [12.84, 1.72, 5.92], [0.28, 1.45, 9.41], [6.72, 4.31, 12.99], [10.31, 6.3, 13.07], [5.95, 10.75, 11.01], [8.42, 12.1, 0.24], [7.05, 6.39, 5.25], [3.76, 11.67, 0.12], [12.83, 12.15, 8.91], [14.15, 8.39, 8.05], [8.41, 3.79, 2.09]]}}, "density": {"method": "The volume that VASP's r²SCAN+rVV10 gave after the learned potential's quench.", "known_error": "It was about 4% under the measured density in 32 chalcogenide glasses and films.", "g_per_cm3": 4.16}, "thermal_conductivity": {"method": "Calculated by the harmonic theory of Allen and Feldman, in r²SCAN+rVV10 without spin, by our plane-wave PAW DFT code. That relaxed the cell's atoms again at its volume, to 0.003 eV/Å, and found its force constants by perturbation theory, at 300 eV and Γ. They were interpolated to 4×4×4 wavevectors, with the long-ranged forces of the Born charges. A mode's diffusivity sums its couplings to the others by the heat flux, and we gave that sum's delta function a Gaussian's standard deviation of 0.48 meV, which is four spacings of the lower half of the modes. The modes have Bose–Einstein statistics, and the structure is frozen at every temperature. Anharmonicity, the long free paths of sound waves, any electrons' heat and a film's interfaces are left out.", "known_error": "It usually reads low, and it failed its check on changes. For about 35 chalcogenide glasses and films at room temperature, it gave a median of about 0.75 of the measured value, and 0.6 to 1.15 for eight in ten. Most bulk selenides read about 0.7, as did Ge₂Sb₂Te₅, the best-measured film, while one laboratory's films and two Te-rich glasses mostly read high. It followed the changes among bulk Ge–Ga–Se glasses, but among like tellurides it did worse than assuming none. Other temperatures are unchecked, and many such glasses soften or crystallise below 600 K.", "at_300_k_w_per_m_k": 0.158, "along_x_y_and_z_at_300_k_w_per_m_k": [0.173, 0.151, 0.15], "by_temperature_w_per_m_k": {"100 K": 0.14, "150 K": 0.15, "200 K": 0.154, "250 K": 0.157, "300 K": 0.158, "400 K": 0.16, "500 K": 0.161, "600 K": 0.161}}, "dielectric_response": {"method": "Perturbation theory in r²SCAN+rVV10 by our DFT code, on one shifted k-point, with the ions' part from the harmonic modes at Γ. One soft mode can dominate that part in a cell.", "known_error": "These weren't checked against measurements, and defect levels in a quenched cell's gap can inflate them. In 99 chalcogenide cells the electronic constant was a median 6% above that of a method in VASP, and the static one 9%. In this cell, the program warned that the k-points may be too few for this response.", "electronic_dielectric_constant": 9.01, "static_dielectric_constant": 12.4, "mean_born_charges_e": {"Ge": 1.28, "Se": -1.59, "Si": 1.49, "Te": -1.11}}, "run_times": ["r²SCAN+rVV10 relaxation, perturbation theory with a field and Allen–Feldman sums in our DFT code (100 atoms): 788 s on 16 vCPUs (AMD EPYC)."]}